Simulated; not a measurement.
{"formula": "LaCoNiGe2", "space_group": "I-4m2", "property": "magnetic moments under pressure", "method": {"name": "r²SCAN, from cells of slightly less and more volume with the shape and atoms relaxed, at 0 K", "program": "dft", "known_error": "In our tests of r²SCAN on three strongly magnetic metals, the net moment's fall with pressure was within 12% of the measured one in two of them, but three times too small in YFe₂, and in 29 crystals whose d ln m/d ln V was 1 or more, another meta-GGA found no magnetic order in half, and typically differed by a factor of two in the rest."}, "notes": ["The remaining notes are on the crystal's structure and ground state.", "r²SCAN puts the magnetic metals Cr, Fe and Co too low in energy beside many of their compounds, so one that has been made can seem unstable, most of all where that element is among its competing phases.", "r²SCAN can give a metal moments that are too large, or that the real one lacks, and can choose the wrong order."], "structure": {"cell": {"a": 4.168, "c": 10.008}, "sites": [["La", "2a", 0, 0, 0], ["Co", "2c", 0, 0.5, 0.25], ["Ni", "2d", 0, 0.5, 0.75], ["Ge", "4e", 0, 0, 0.3645]], "relaxed_in": "r²SCAN", "starting_structure": "a calculated one from the Alexandria database"}, "values": {"log_moment_slope_with_log_volume": 0.68, "hydrostatic_bulk_modulus_GPa": 110}, "ground_state": {"method": "r²SCAN", "program": "dft", "energy_above_hull_meV_per_atom": 6, "magnetic_order": "ferromagnetic"}, "notes_on_the_results": {"notes": ["With 2% less and more volume (steps of 0.02 in ln V), and the shape and atoms relaxed, in the same magnetic order, the pressure changes by +2.31 and −2.09 GPa, which is a bulk modulus of 110 GPa. Each 1% of volume changes a by 0.29% and c by 0.42%.", "The integral of the spin density's size, which is 0.40 μB per atom, changes by −1.38% when squeezed and by +1.34% when stretched, so d ln m/d ln V is 0.68. The net moment changes by −0.015 and +0.013 μB per formula unit."]}, "run_times": {"this_property": ["r²SCAN relaxation in a fixed cell, 5 runs (5 atoms, 972 k-points, spin-polarised): from 15 s (1 step) to 22 s (3 steps) on 16 vCPUs (AMD EPYC), summing to 91 s."]}}